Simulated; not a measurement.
{"formula": "Sr2CaP2", "space_group": "Ibam", "property": "point defect", "of": {"defect": "Li on Sr's site"}, "method": {"name": "r²SCAN+rVV10 supercell at one k-point, searched from several starting structures in PBEsol, corrected for its size, and set against HSE06's band edges", "program": "VASP 6.6.1, with our DFT code for the band edges and the permittivity, and pydefect 0.10.1 for the correction", "known_error": "Twenty-four acceptors' levels were 0.26 eV from measured ones on average, and mostly too deep; formation energies were 0.5 eV off for Schottky and Frenkel pairs, nearly all in halides, and a like calculation of neutral oxygen vacancies was 0.8 eV off."}, "notes": ["Charges from +1 to −1 were calculated, in a supercell of 50 atoms whose images lie 11.9 Å apart. There, at one mean-value k-point, away from Γ, VASP relaxed eleven defect structures with PBEsol, and then, with r²SCAN+rVV10, the best at each charge that the defect held. A relaxation stops, often at its first step in the second functional, once it is predicted to gain under 4 meV more in the first or 8 meV in the second, and that gain is counted. One that runs out of steps may have up to 50 meV left. The size correction (after Kumagai and Oba) uses a static permittivity of 11 to 43 by axis.", "This Li has no valence electron left to give once the defect's charge is −1, so at +1 the further holes are on the host's atoms. Only the nearest neighbours are listed, so longer bonds may be left out.", "The remaining notes are on the crystal's structure and ground state.", "The gap in r²SCAN+rVV10 is typically 20 to 30% too narrow, by our tests."], "caution": "Some of these results are doubtful; see the notes after them.", "structure": {"cell": {"a": 7.665, "b": 11.888, "c": 6.544}, "sites": [["Sr", "8j", 0.1401, 0.3535, 0], ["Ca", "4a", 0, 0, 0.25], ["P", "8j", 0.2471, 0.1105, 0]], "relaxed_in": "r²SCAN+rVV10", "starting_structure": "a calculated one from the Alexandria database"}, "values": {"host_band_gap_eV": 1.96, "stable_charges": [1, -1], "transition_levels": [{"charges": "+1/-1", "above_valence_band_eV": 0.41, "below_conduction_band_eV": 1.55}], "formation_energy_with_fermi_level_at_valence_band_top_eV": {"+1": 1.7, "-1": 2.52}, "formation_energy_with_fermi_level_in_mid_gap_eV": 1.54, "growth_for_these_energies": {"favours_the_defect": "most", "chemical_potentials_from_elements_at_0_K_eV": {"Li": -0.81, "Sr": -0.99}, "in_equilibrium_with": ["the phases into which the crystal would decompose, in its place", "solid Sr₃P₂ from the Materials Project", "solid Sr₅P₄ (structure by analogy)", "solid LiSrP from the Materials Project"]}}, "ground_state": {"method": "r²SCAN+rVV10", "program": "our DFT code", "energy_above_hull_meV_per_atom": 49, "magnetic_order": "none"}, "notes_on_the_results": {"notes": ["Aligned by the mean electrostatic potential, HSE06's valence-band top lies 0.29 eV below r²SCAN+rVV10's, and its conduction-band bottom 0.13 eV above r²SCAN+rVV10's, whose gap is 1.54 eV with the supercell's settings. Unless it is said below, a deep level stays put while those edges move, so its depth changes by that edge's shift.", "The level (+1/−1) takes more than one electron at once (negative U), and there the charge 0 lies 0.18 eV higher with its hole self-trapped (and its self-interaction taken out).", "At a charge of −1, it has 3 P at 2.67 to 3.13 Å and 1 Ca at 3.51 Å, where Sr had 5 P at 3.00 to 3.41 Å and 2 Ca at 3.65 Å (of which 1 Ca is now 3.93 Å away and 2 P are now 3.45 to 4.30 Å away), and lies 0.6 Å off the site. At a charge of +1, it has 4 P at 2.62 to 3.39 Å and 2 Ca at 3.37 to 3.50 Å, where Sr had 5 P at 3.00 to 3.41 Å and 2 Ca at 3.65 Å (of which 1 P is now 3.89 Å away), and lies 0.6 Å off the site, and one P atom has moved 2.3 Å off its site, and two P have formed a bond of 2.32 Å.", "These energies put the crystal 49 meV per atom above its competing phases of other formulas, so it is taken as level with them, which narrows the chemical potentials' range or fixes them.", "The following capture's numbers are only for information, and aren't settled, since one of its two states is never stable. At a charge of 0 the defect can capture an electron from the conduction-band bottom, which frees 1.73 eV. The atoms then move, by 3.5 amu^½ Å in mass-weighted distance, and give 0.40 eV to phonons, so the emission peaks at 1.33 eV. Of that relaxation, 0.16 eV is the correction for the cell's size, mostly for the ions' polarisation beyond it. The motion and its forces are only those within the cell. By the forces that set off that motion, the phonons' mean energy is 23 meV, and so the Huang–Rhys factor is 17. That makes the band 0.23 eV wide at half its height in the cold, and 0.35 eV at 300 K. The two states' parabolas cross 1.1 eV up, which is the classical barrier to capture without light. Any error in HSE06's gap passes into these energies. This capture is at the level (0/−1), 0.23 eV above the valence-band top and 1.73 eV below the conduction-band bottom. That isn't among the levels above, since the state at a charge of 0 misses being stable by 0.18 eV where it comes nearest. In that state the hole traps itself. It is shared by two P, which close from 4.05 to 3.75 Å and hold 35% and 25% of its orbital.", "With the Fermi level at the valence-band top, the formation energy is 2.29 eV at a charge of 0. By these runs that charge is never stable."]}, "run_times": {"this_property": ["Our DFT code, r²SCAN single point, 2 runs (10 atoms): 6 s (32 k-points) and 10 s (144 k-points) on 4 vCPUs (AMD EPYC).", "Our DFT code, r²SCAN single point with band energies, 3 runs (10 atoms): from 7 s (32 k-points, bands at 4 k-points) to 14 s (32 k-points, bands at 63 k-points) on 4 vCPUs, summing to 33 s.", "Our DFT code, HSE06 single point with band energies (10 atoms, 32 k-points, bands at 1 k-point): 48 s on 16 vCPUs (Intel Xeon).", "Our DFT code, r²SCAN DFPT Γ-point phonons, permittivity and Born charges with their ground state (10 atoms, 48 k-points, further k-points of its own for the field's response): 56 s on 16 vCPUs (AMD EPYC).", "Our DFT code, r²SCAN DFPT Γ-point phonons with their ground state (10 atoms, 240 k-points): 97 s on 16 vCPUs (Intel Xeon).", "pydefect, finite-size charge corrections, 22 runs: 2 to 4 s each on 4 vCPUs, summing to 62 s.", "Its runs, timed or not, include those on the perfect crystal, and any on an element, but not those behind its hull of competing phases."]}}